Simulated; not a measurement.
{"material": "amorphous SiO₂/largely crystalline HfO₂ with an oxide layer of 50% Dy and 50% Gd", "family": "dipole layers between amorphous silica and largely crystalline hafnia", "design": {"dopant": "Dy", "codopant": "Gd", "share": 50}, "added_cations_1e14_per_cm2": {"Dy": 3.63, "Gd": 3.63}, "method": "Learned potentials made this structure. NEP89 quenched the two films, and PET-MAD relaxed them, and then, with every mass set to 25 u, melted the middle of the stack at 5000 K, held it at 3200 K for 4.5 ps, cooled it to 1400 K in 9 ps and then to 100 K, and relaxed it. r²SCAN in VASP at 420 eV (PAW, Γ point, dipole correction) then relaxed it for up to 12 steps, towards 0.12 eV/Å. Atoms tagged 0 stayed where the potentials put them, and those tagged 2 moved as one body. A threshold shift is the vacuum step of a blank, which is the same stack with a layer of HfO₂, less this stack's. The learned potential is poor for open 4f shells, so it melted Y in place of Dy, and only the DFT relaxation tells the two apart. There Dy is trivalent, with its 4f electrons held in the core, so their levels are left out of the gap. The learned potential is poor for open 4f shells, so it melted Y in place of Gd, and only the DFT relaxation tells the two apart. There Gd is trivalent, with its 4f electrons held in the core, so their levels are left out of the gap. Our DFT code has no PAW file of Eu, Gd or Yb with 4f in the core, so VASP calculated these cells. The undoped ones are our DFT code's.", "check_against_measurements": "This method missed its check: for six elements, differences between mean shifts were 0.32 V off, where 0.25 was allowed and predicting no change gives 0.44. That supports a large change's direction, and not its size. The other quantities are unchecked. Measured with Dy alone, in other stacks: about −0.25 V from a 1 nm cap, of which an unknown share reached the interface (Van Elshocht et al., Journal of Vacuum Science and Technology B 27, 209, 2009). Measured with Gd alone, in other stacks: about −0.35 V from a cap of unknown dose, though +0.11 V without the gate's silicon overlayer (Caraveo-Frescas et al., Applied Physics Letters, 2012).", "limits": "There is no silicon channel, gate metal or fixed charge, and the layer was put at the interface by hand. The potentials have no explicit long-range electrostatics. PET-MAD's energies favour large dipoles more than r²SCAN's do, so it probably exaggerates differences between layers. The slab's free faces can set its gap. The melt's height is fixed by an assumed volume for each oxide, which the added thickness mostly repeats.", "note": "This is one small glass. Its step scatters from glass to glass by 0.6 to 1.2 V, depending on the layer, so only the mean of many is a prediction. A state's shares are of its weight inside VASP's PAW spheres, and another division would give other shares.", "caution": "Some of these results are doubtful; see the notes after them.", "zero_of_the_shifts": "The blank only adds HfO₂ to HfO₂, which should shift nothing, yet its vacuum step lies 0.26 ± 0.05 V from that of the stack with no layer, for an unknown cause. So the zero of these shifts is unsure by about that much, and those from the blank were mostly more negative than the measured ones.", "threshold_shift_of_all_cells_V": {"mean": -0.397, "standard_error": 0.07, "cells": 128, "mean_from_the_stack_with_no_layer": -0.133}, "r2SCAN": {"vacuum_step_hafnia_less_silica_eV": -2.882, "slab_gap_eV": 2.244, "highest_filled_state_shares": {"Si": 0.02, "O": 0.94, "Hf": 0.0, "Gd": 0.05, "Dy": 0.0}, "lowest_empty_state_shares": {"Si": 0.0, "O": 0.14, "Hf": 0.86, "Gd": 0.0, "Dy": 0.0}, "threshold_shift_V": 1.635, "largest_force_left_eV_per_angstrom": 0.131, "dopants": {"Dy": {"effective_coordination_number": 5.12, "oxygen_bond_angstrom": 2.26, "share_of_its_oxygens_on_Si": 0.5, "share_of_its_oxygens_on_Hf": 0.5}, "Gd": {"effective_coordination_number": 4.75, "oxygen_bond_angstrom": 2.27, "share_of_its_oxygens_on_Si": 0.67, "share_of_its_oxygens_on_Hf": 0.33}}, "Si_O_Si_bridges": 41, "oxygens_on_one_Si": 14, "O_O_bonds": 0}, "structure_from_the_learned_potentials": {"cell_angstrom": [10.5, 10.5, 29.0], "elements": "Si O O O O O O Si O Si O O Si O Si Si O O O O O O O Si O Si Si Si O Si O O Si O Si O O O Si Si O O O O O O Si Si O O O O O O Si Si O O O O O Si Si O O O O Si O Si O Si Hf O O Hf O O Hf Hf Hf O O Hf O O Hf O O O O O O Hf Hf O O Hf O O O O O O O O Hf O O Hf O O Hf Hf O O Hf O O O O O O Hf O Hf O O O Hf O O O Hf Hf Hf Hf O O O O O Hf Hf O O Gd Gd O Dy O O O Dy O O O Dy O Dy O Gd Gd O", "tags": "11101010101011101001100101010110001111101001011000011100110100110100000121111222111222112121221211121112111222122122121122212111121221212121222211111111111111111111", "positions_angstrom": [[8.277, 3.834, 11.708], [1.482, 8.242, 11.391], [8.382, 6.43, 14.193], [4.388, 4.452, 5.971], [10.012, 8.309, 12.526], [7.135, 4.186, 5.904], [3.448, 2.236, 12.05], [8.097, 5.47, 6.279], [9.052, 2.451, 11.67], [2.338, 1.19, 5.715], [6.833, 1.504, 9.585], [5.652, 2.505, 7.348], [5.574, 7.661, 9.569], [6.688, 6.492, 9.879], [8.286, 7.545, 15.342], [0.326, 8.301, 8.34], [5.561, 10.061, 15.02], [5.387, 7.601, 7.949], [7.51, 8.94, 6.882], [7.049, 9.999, 12.763], [2.751, 7.567, 13.439], [2.685, 3.723, 7.683], [7.8, 0.941, 7.473], [9.674, 5.52, 13.749], [9.202, 10.196, 5.327], [5.837, 9.587, 11.765], [0.176, 9.542, 5.658], [1.094, 7.976, 13.171], [9.549, 5.746, 5.578], [3.679, 1.145, 10.905], [6.274, 8.91, 10.352], [5.148, 8.707, 5.687], [6.307, 1.23, 8.12], [0.181, 9.492, 7.272], [2.679, 8.717, 10.264], [6.937, 3.845, 12.559], [9.882, 8.055, 9.642], [3.997, 7.762, 10.13], [7.309, 5.22, 9.041], [5.132, 10.328, 5.943], [7.089, 7.179, 16.372], [1.743, 5.409, 5.743], [5.978, 4.854, 8.185], [0.568, 6.462, 13.805], [0.517, 6.892, 7.55], [3.512, 1.863, 9.432], [4.308, 7.037, 13.198], [0.481, 6.482, 5.976], [0.49, 7.967, 5.19], [2.345, 2.781, 5.258], [3.814, 0.568, 5.398], [4.416, 5.677, 12.425], [1.827, 8.615, 8.921], [9.353, 4.957, 12.303], [2.765, 4.144, 6.113], [6.256, 7.944, 6.618], [7.994, 4.231, 10.113], [7.416, 1.226, 14.902], [8.501, 5.274, 7.855], [5.078, 0.458, 11.438], [6.557, 0.323, 5.28], [7.849, 10.387, 6.211], [7.054, 10.225, 14.369], [10.106, 10.369, 10.695], [1.267, 0.123, 5.086], [0.838, 2.417, 9.187], [5.297, 0.058, 7.569], [2.272, 2.344, 8.428], [1.971, 1.234, 7.299], [5.749, 4.013, 6.794], [7.004, 6.656, 5.999], [10.301, 8.857, 11.027], [9.866, 2.235, 23.479], [4.434, 0.502, 19.857], [4.119, 5.854, 18.09], [0.39, 5.588, 19.85], [1.742, 0.516, 20.24], [3.468, 3.984, 23.906], [2.025, 7.482, 22.384], [4.616, 5.732, 23.472], [2.962, 3.925, 18.292], [9.362, 8.854, 18.726], [4.34, 7.478, 20.078], [9.864, 5.734, 23.488], [5.866, 5.733, 21.887], [5.908, 0.482, 23.853], [0.335, 2.321, 19.728], [1.751, 4.014, 20.182], [8.716, 7.485, 23.914], [6.674, 5.703, 18.335], [8.719, 0.491, 23.914], [6.863, 9.328, 18.206], [8.717, 3.983, 23.909], [4.615, 9.23, 23.478], [0.416, 9.461, 19.852], [0.615, 9.228, 21.902], [4.075, 9.114, 18.203], [8.206, 4.178, 18.604], [5.193, 3.493, 15.051], [0.659, 3.986, 23.852], [6.979, 7.524, 20.159], [2.826, 4.288, 16.353], [9.237, 5.986, 18.725], [3.143, 9.231, 22.09], [9.621, 7.464, 16.295], [6.824, 1.813, 18.045], [2.89, 7.488, 18.452], [8.395, 2.235, 22.09], [0.659, 0.484, 23.852], [7.281, 7.484, 22.381], [4.441, 3.955, 19.851], [3.468, 7.482, 23.905], [9.866, 9.234, 23.489], [5.388, 5.744, 19.843], [8.394, 9.236, 22.103], [3.14, 5.733, 22.089], [8.24, 0.373, 18.454], [0.622, 2.233, 21.897], [4.288, 2.276, 18.01], [6.972, 0.463, 20.265], [0.614, 5.737, 21.9], [3.146, 2.231, 22.096], [5.909, 3.989, 23.853], [5.627, 2.174, 19.712], [3.468, 0.48, 23.909], [5.522, 9.239, 19.769], [1.721, 2.228, 18.258], [9.47, 2.665, 18.064], [1.495, 5.638, 18.185], [7.282, 0.485, 22.386], [1.447, 7.53, 20.081], [8.393, 5.736, 22.099], [5.908, 7.479, 23.848], [7.887, 7.484, 18.276], [7.279, 3.986, 22.38], [3.006, 0.532, 18.315], [4.614, 2.232, 23.485], [9.345, 0.442, 16.759], [5.868, 2.239, 21.902], [6.976, 3.848, 20.184], [0.658, 7.485, 23.862], [5.869, 9.228, 21.895], [2.03, 3.982, 22.38], [2.031, 0.481, 22.381], [1.48, 9.528, 18.147], [9.706, 3.975, 20.16], [8.913, 2.581, 15.82], [0.209, 9.337, 16.289], [4.778, 6.937, 14.779], [4.888, 3.635, 12.854], [9.693, 0.63, 19.871], [4.968, 8.451, 12.621], [10.068, 4.428, 14.92], [5.642, 5.356, 16.18], [8.146, 9.103, 14.906], [2.32, 7.626, 16.492], [7.61, 4.052, 16.64], [1.335, 5.682, 15.919], [1.198, 9.151, 14.345], [5.327, 1.618, 16.072], [2.841, 10.234, 10.741], [9.315, 1.652, 9.762], [3.578, 8.984, 15.207], [3.309, 0.402, 16.328]]}, "structure_after_r2SCAN": {"cell_angstrom": [10.5, 10.5, 29.0], "elements": "Si O O O O O O Si O Si O O Si O Si Si O O O O O O O Si O Si Si Si O Si O O Si O Si O O O Si Si O O O O O O Si Si O O O O O O Si Si O O O O O Si Si O O O O Si O Si O Si Hf O O Hf O O Hf Hf Hf O O Hf O O Hf O O O O O O Hf Hf O O Hf O O O O O O O O Hf O O Hf O O Hf Hf O O Hf O O O O O O Hf O Hf O O O Hf O O O Hf Hf Hf Hf O O O O O Hf Hf O O Gd Gd O Dy O O O Dy O O O Dy O Dy O Gd Gd O", "tags": "11101010101011101001100101010110001111101001011000011100110100110100000121111222111222112121221211121112111222122122121122212111121221212121222211111111111111111111", "positions_angstrom": [[8.298, 3.884, 11.674], [1.409, 8.314, 11.315], [8.267, 6.67, 13.936], [4.388, 4.452, 5.971], [9.926, 8.487, 12.445], [7.135, 4.186, 5.904], [3.393, 2.296, 12.02], [8.097, 5.47, 6.279], [9.116, 2.529, 11.672], [2.338, 1.19, 5.715], [6.807, 1.501, 9.593], [5.652, 2.505, 7.348], [5.564, 7.678, 9.56], [6.672, 6.503, 9.883], [8.23, 7.691, 15.173], [0.326, 8.301, 8.34], [5.452, 10.207, 14.953], [5.387, 7.601, 7.949], [7.51, 8.94, 6.882], [7.018, 10.07, 12.717], [2.681, 7.658, 13.322], [2.685, 3.723, 7.683], [7.8, 0.941, 7.473], [9.564, 5.737, 13.548], [9.202, 10.196, 5.327], [5.817, 9.664, 11.705], [0.176, 9.542, 5.658], [1.036, 8.122, 13.023], [9.549, 5.746, 5.578], [3.644, 1.189, 10.892], [6.259, 8.948, 10.319], [5.148, 8.707, 5.687], [6.307, 1.23, 8.12], [0.181, 9.492, 7.272], [2.667, 8.758, 10.235], [7.014, 3.896, 12.623], [9.834, 8.089, 9.608], [3.984, 7.798, 10.125], [7.3, 5.237, 9.029], [5.132, 10.328, 5.943], [7.042, 7.311, 16.204], [1.743, 5.409, 5.743], [5.978, 4.854, 8.185], [0.488, 6.614, 13.601], [0.517, 6.892, 7.55], [3.511, 1.867, 9.414], [4.247, 7.161, 13.127], [0.481, 6.482, 5.976], [0.49, 7.967, 5.19], [2.345, 2.781, 5.258], [3.814, 0.568, 5.398], [4.449, 5.788, 12.393], [1.829, 8.628, 8.894], [9.314, 5.118, 12.115], [2.765, 4.144, 6.113], [6.256, 7.944, 6.618], [7.926, 4.203, 10.091], [7.214, 1.422, 14.757], [8.501, 5.274, 7.855], [5.058, 0.536, 11.412], [6.557, 0.323, 5.28], [7.849, 10.387, 6.211], [6.944, 10.385, 14.302], [10.14, 10.464, 10.559], [1.267, 0.123, 5.086], [0.847, 2.463, 9.181], [5.297, 0.058, 7.569], [2.272, 2.344, 8.428], [1.971, 1.234, 7.299], [5.749, 4.013, 6.794], [7.004, 6.656, 5.999], [10.235, 8.959, 10.939], [9.462, 2.505, 23.249], [4.089, 0.777, 19.631], [3.77, 6.15, 17.984], [0.057, 5.847, 19.617], [1.377, 0.789, 20.025], [3.064, 4.254, 23.675], [1.621, 7.753, 22.154], [4.212, 6.002, 23.242], [2.679, 4.19, 18.114], [9.019, 9.095, 18.512], [3.98, 7.784, 19.906], [9.46, 6.004, 23.257], [5.462, 6.003, 21.657], [5.504, 0.752, 23.623], [-0.001, 2.599, 19.483], [1.398, 4.272, 19.982], [8.312, 7.756, 23.684], [6.332, 5.959, 18.159], [8.315, 0.761, 23.684], [6.516, 9.559, 18.008], [8.313, 4.253, 23.679], [4.21, 9.5, 23.247], [0.074, 9.739, 19.615], [0.211, 9.498, 21.672], [3.763, 9.38, 17.997], [7.889, 4.452, 18.408], [5.003, 3.648, 14.847], [0.255, 4.256, 23.622], [6.592, 7.781, 19.979], [2.751, 4.609, 16.199], [8.897, 6.272, 18.545], [2.739, 9.501, 21.86], [9.65, 7.596, 15.981], [6.53, 2.043, 17.84], [2.561, 7.779, 18.285], [7.991, 2.506, 21.86], [0.255, 0.755, 23.622], [6.877, 7.755, 22.15], [4.117, 4.216, 19.655], [3.063, 7.753, 23.674], [9.462, 9.504, 23.259], [5.022, 6.034, 19.637], [7.99, 9.507, 21.873], [2.736, 6.003, 21.858], [7.919, 0.585, 18.228], [0.218, 2.504, 21.666], [4.003, 2.548, 17.81], [6.61, 0.719, 20.054], [0.21, 6.008, 21.67], [2.742, 2.502, 21.865], [5.504, 4.26, 23.622], [5.308, 2.434, 19.487], [3.064, 0.751, 23.678], [5.162, 9.521, 19.556], [1.43, 2.501, 18.042], [9.208, 2.998, 17.85], [1.175, 5.857, 17.97], [6.878, 0.756, 22.156], [1.078, 7.792, 19.876], [7.989, 6.006, 21.869], [5.503, 7.749, 23.618], [7.53, 7.735, 18.136], [6.875, 4.256, 22.15], [2.697, 0.814, 18.081], [4.21, 2.503, 23.254], [9.092, 0.722, 16.626], [5.464, 2.509, 21.672], [6.643, 4.082, 19.969], [0.254, 7.755, 23.632], [5.464, 9.499, 21.665], [1.626, 4.252, 22.149], [1.627, 0.752, 22.151], [1.181, 9.782, 17.948], [9.37, 4.249, 19.953], [8.675, 2.875, 15.584], [-0.021, 9.613, 15.995], [4.654, 7.108, 14.726], [4.906, 3.725, 12.673], [9.356, 0.902, 19.623], [4.927, 8.562, 12.576], [9.897, 4.688, 14.774], [5.334, 5.49, 16.019], [8.086, 9.307, 14.886], [2.112, 7.86, 16.33], [7.311, 4.304, 16.462], [1.164, 5.947, 15.712], [1.168, 9.343, 14.148], [5.108, 1.814, 15.904], [2.828, 10.26, 10.758], [9.298, 1.74, 9.692], [3.426, 9.188, 15.056], [3.07, 0.668, 16.133]]}, "notes_on_the_results": {"known_limit": "Where our DFT code holds a lanthanide's 4f shell in the core, it uses pslibrary's PAW files with an added f projector. That projector was set by agreement with VASP, so a repeat in VASP isn't wholly independent. "}, "run_times": ["melt and quench of 2 cells with the learned potential PET-MAD, 64 runs (164 atoms): 2,118 to 5,476 s each on 4 vCPUs (AMD EPYC, Intel Xeon).", "r²SCAN relaxation in VASP, 128 runs (164 atoms): 1,031 to 5,583 s each on 16 vCPUs (AMD EPYC, Intel Xeon).", "HSE06 single point in VASP, 4 runs (164 atoms): 1,487 to 2,239 s each on 16 vCPUs (AMD EPYC)."]}